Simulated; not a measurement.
{"formula": "La3Co2Sn4", "space_group": "C2/m", "property": "Bader charges", "method": {"name": "r²SCAN, with Bader's analysis of the density", "program": "our DFT code", "known_error": "In our tests on over 100 crystals, our DFT code's and VASP's mean charges of an element differed by 0.01 e in the median, and by about 0.3 e at most, in perchlorates, where our DFT code's match a calculation with all the electrons."}, "notes": ["Sites are numbered by element in the order of the structure's list, and are given only where an element's atoms differ by 0.05 e or more.", "A Bader charge is not an oxidation state: in a salt it's usually smaller, and in an alloy it also counts how the atoms share the space.", "Our own script averages the atoms' charges, and gives any maximum of the density on a bond between two like atoms of a non-metal or metalloid to those atoms.", "Electrons between the atoms, as in an electride, count as an atom's unless the density has a maximum there.", "The values leave out spin–orbit coupling.", "The remaining notes are on the crystal's structure and ground state.", "r²SCAN puts the magnetic metals Cr, Fe and Co too low in energy beside many of their compounds, so one that has been made can seem unstable, most of all where that element is among its competing phases.", "r²SCAN can give a metal moments that are too large, or that the real one lacks, and can choose the wrong order."], "caution": "The crystal's structure or ground state is in some doubt; see the notes after the results.", "structure": {"cell": {"a": 11.72, "b": 4.623, "c": 8.931, "beta": 105.94}, "sites": [["La", "2a", 0, 0, 0], ["La", "4i", 0.3726, 0, 0.313], ["Co", "4i", 0.3044, 0, 0.628], ["Sn", "4i", 0.0986, 0, 0.3962], ["Sn", "4i", 0.2916, 0, 0.9173]], "relaxed_in": "r²SCAN", "starting_structure": "a calculated one from the Alexandria database"}, "values": {"mean_charges_e": {"La": 1.38, "Co": -0.33, "Sn": -0.87}, "charges_of_unlike_sites_e": {"Sn1": -0.8, "Sn2": -0.93}, "mean_basin_volumes_Å3": {"La": 24.4, "Co": 17.5, "Sn": 31.1}}, "ground_state": {"method": "r²SCAN", "program": "our DFT code", "energy_above_hull_meV_per_atom": 75, "magnetic_order": "antiferromagnetic"}, "notes_on_the_results": {"notes": ["The remaining notes are on the crystal's structure and ground state.", "In its magnetic order, a distortion shifts atoms by up to 0.03 Å, which is averaged out in the structure that is given."]}, "run_times": {"this_property": ["Our DFT code, r²SCAN single point with Bader charges (18 atoms, 240 k-points, spin-polarised): 2.9 min on 16 vCPUs (AMD EPYC)."]}}